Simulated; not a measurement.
{"formula": "Na4UTe5", "space_group": "I4/m", "property": "orbital make-up of the electronic states", "method": {"name": "r²SCAN+rVV10, with Löwdin's projections of the states", "program": "our DFT code", "known_error": "In our tests on 61 crystals, our DFT code and VASP agreed within 0.05 eV on a centre and 1 point on a share nine times in ten, but another choice of orbitals often changes a share by 10 to 60% of itself, and typically moves a centre by 0.1 eV, or by 0.3 for an early metal's d and 0.7 for a metal's p."}, "notes": ["Our DFT code projects the states on free atoms' orbitals, made orthogonal by Löwdin's method, and our own script averages over energy, so counts and shares are approximate.", "A shell's centre is the mean energy of the middle 80% of its filled states, over all its element's atoms, and its marks are the means around their 10% and 90% points. Its count includes its share of the bonds, so a formally empty shell has one too.", "Energies are from the Fermi level, and states are counted down to −12 eV, or −17 for U 6d, Te 5s and Te 5p. A shell may have gaps between its marks, so its centre is a mean and needn't be a level. Weight in a distant band can pull a mark far out, and the centre too.", "In reality the 5f states of U are much changed by spin–orbit coupling and by correlation, which are left out, so their figures are only a rough guide.", "Densities of states are of both spins, and are converged to about 5%, except beside narrow peaks and in dips. Those at the Fermi level are averaged over about 0.1 eV, so beside a steep edge they take in its tail.", "The rest of the states lies in shells that aren't named, such as most elements' outer s, or in no orbital, as between the atoms. Most metals' empty p shells aren't projected on, so their neighbours' counts and shares take in part of that weight.", "The d shell of U is wide enough to take in part of the neighbours' states, so its weight in the filled states and at the Fermi level can be too high.", "These states are calculated without spin–orbit coupling, which would split Te 5p.", "The remaining notes are on the crystal's structure and ground state.", "A partly filled 5f shell has several states in r²SCAN, and a calculation can end in one that is up to 0.1 eV per atom above the lowest, with another gap and another ranking of the magnetic orders. In our tests, r²SCAN's volumes for metals with moments on uranium ran from 4% too small to 7% too large.", "DFT can miss strong correlation in the 5f bands of uranium, so the real states at the Fermi level may be quite different.", "r²SCAN+rVV10 can give a metal moments that are too large, or that the real one lacks, and can choose the wrong order."], "caution": "The crystal's structure or ground state is in some doubt; see the notes after the results.", "values": {"filled_shells": {"U 6d": {"electrons_per_atom": 2.7, "centre_eV": null, "lower_mark_eV": null, "upper_mark_eV": -1.1}, "U 5f": {"electrons_per_atom": 2.9, "centre_eV": -0.61, "lower_mark_eV": -1.3, "upper_mark_eV": -0.4}, "Te 5s": {"electrons_per_atom": 1.7, "centre_eV": -9.88, "lower_mark_eV": -10.3, "upper_mark_eV": -9.3}, "Te 5p": {"electrons_per_atom": 4.6, "centre_eV": -1.38, "lower_mark_eV": -2.6, "upper_mark_eV": -0.3}}, "states_at_the_fermi_level_per_eV_per_atom": 0.46, "mean_states_per_eV_per_atom_in_ranges_from_the_fermi_level": {"−1.5 to 0 eV": 1.12, "−0.3 to 0 eV": 0.65, "0 to 0.3 eV": 0.33, "0 to 1.5 eV": 0.29}, "shares_at_the_fermi_level_percent": {"Te 5p": 94, "U 5f": 4, "U 6d": 1, "the rest": 1}, "states_at_the_fermi_level_per_eV_per_atom_of_its_element": {"U 6d": 0.028, "U 5f": 0.16, "Te 5s": 0.001, "Te 5p": 0.87}}, "structure": {"cell": {"a": 10.021, "c": 6.239}, "sites": [["Na", "8h", 0.1981, 0.4107, 0], ["U", "2a", 0, 0, 0], ["Te", "2b", 0, 0, 0.5], ["Te", "8h", 0.0919, 0.7208, 0]], "relaxed_in": "r²SCAN+rVV10", "starting_structure": "a calculated one from the Alexandria database"}, "ground_state": {"method": "r²SCAN+rVV10", "program": "our DFT code", "energy_above_hull_meV_per_atom": 90, "magnetic_order": "antiferromagnetic"}, "notes_on_the_results": {"notes": ["Part of U 6d lies far down, among the s bands, which pull its lower mark down to −9.9 eV, and can pull its centre too, which comes out at −2.95 eV, so neither is given as a value.", "Within 1.5 eV of the Fermi level the density of states, per eV and atom and averaged over about 0.1 eV, is highest (1.60) at −0.40 eV. It stays above half of that from −1.93 to −0.23 eV, which reaches beyond those 1.5 eV. Unaveraged, it is under 0.002, as in a gap or a very light band, from about +0.23 to +0.78 eV.", "The remaining notes are on the crystal's structure and ground state.", "The ground state's moments on uranium are the spins alone, without the orbital moments that spin–orbit coupling brings. The real moments on uranium, and their order, may be quite different, and in many such metals they vanish.", "In its magnetic order, a distortion strains the crystal by up to 0.4%, which is averaged out in the structure that is given."]}, "run_times": {"this_property": ["Our DFT code, r²SCAN+rVV10 single point with density of states (20 atoms, 100 k-points, 630-point k-mesh for the density of states, spin-polarised): 6.9 min on 16 vCPUs (Intel Xeon)."]}}